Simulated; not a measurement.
{"formula": "Cu3VS4", "space_group": "P-43m", "property": "the band gap in LAK, TASK, mTASK or HLE17, semilocal stand-ins for a hybrid", "method": {"name": "a meta-GGA made for gaps, starting from the crystal as relaxed in r²SCAN", "program": "VASP 6.6.1", "settings": {"functional": "TASK"}, "run_in": "TASK", "in_general": "Each meta-GGA is self-consistent on the ground state's structure and magnetic order, without spin–orbit coupling. In our tests against measured gaps, mean errors for s–p semiconductors and wide-gap insulators were: TASK +0.1 and −0.5 eV, mTASK +0.4 and +0.5, LAK −0.2 and −2.4, HLE17 −0.3 and −1.7, and r²SCAN −0.6 and −2.5. All were low for oxides with empty d shells, and TASK averaged −0.7 in oxides and fluorides. VASP gives the levels, and our own scripts find the band edges. Any check in GPAW calls Libxc through a wrapper of our own for LAK and HLE17, and makes some of its PAW files afresh."}, "values": {"band_gap_in_TASK_in_eV": 1.32, "excess_of_the_least_direct_gap_over_the_band_gap_in_TASK_in_eV": 0.29}, "structure": {"cell": {"a": 5.377}, "sites": [["Cu", "3c", 0, 0.5, 0.5], ["V", "1b", 0.5, 0.5, 0.5], ["S", "4e", 0.2634, 0.2634, 0.2634]], "relaxed_in": "r²SCAN", "starting_structure": "a measured one from the Crystallography Open Database"}, "notes_on_the_results": {"notes": ["Band gap in TASK, by VASP, on the structure that r²SCAN gave: 1.32 eV, indirect, from R to X. The least direct gap is 1.61 eV, at a point near k = (0.5, 0.5, 0.2). Here k is in the reciprocal axes of the conventional cell.", "Band gap in r²SCAN itself, by our DFT code in the ground state: 1.19 eV, indirect, from R to X."]}, "run_times": {"this_calculation": ["VASP, TASK ground state and band-edge search (8 atoms, 54 k-points): 3.9 min on 16 vCPUs (AMD EPYC)."]}}